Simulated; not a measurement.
{"formula": "ZnMn2O4", "space_group": "Cm", "property": "band gap and magnetic moments under pressure", "method": {"name": "r²SCAN+U (U = 1.7 eV on Mn), from cells of slightly less and more volume with the shape and atoms relaxed, at 0 K", "program": "dft", "known_error": "In our tests of r²SCAN on nine mostly stiff crystals without moments, the gap's dE/d ln V was on average 1.0 eV from the measured one and its dE/dP 7 meV per GPa, though a soft crystal's error per GPa can be many times that, and those tests say nothing of a magnet's slopes."}, "notes": ["The remaining notes are on the crystal's structure and ground state.", "In our tests on oxides, the gap in r²SCAN with a U missed measured ones by 0.5 eV on average, and was about as often too wide as too narrow.", "r²SCAN+U can choose the wrong magnetic order, or give one to a crystal that really has none.", "With a U, an order of the d orbitals can distort a crystal far more than it really does."], "caution": "Some of these results are doubtful; see the notes after them.", "values": {"gap_slope_with_pressure_meV_per_GPa": 2.6, "gap_slope_with_log_volume_eV": -0.45, "least_direct_gap_slope_with_log_volume_eV": 0.16, "log_moment_slope_with_log_volume": 0.25, "hydrostatic_bulk_modulus_GPa": 171}, "measured": ["Measured on ZnMn2O4 (I41/amd): bulk modulus 197 GPa (powder, high-pressure X-ray diffraction).", "Measured on ZnMn2O4 (I41/amd): bulk modulus 197 GPa."], "structure": {"cell": {"a": 10.178, "b": 6.029, "c": 6.046, "beta": 125.49}, "sites": [["Zn", "2a", 0, 0, 0], ["Zn", "2a", 0.374, 0, 0.6035], ["Mn", "2a", 0.3749, 0, 0.1032], ["Mn", "2a", 0.7505, 0, 0.205], ["Mn", "4b", 0.1247, 0.2508, 0.6008], ["O", "2a", 0.1275, 0, 0.4021], ["O", "2a", 0.1441, 0, 0.885], ["O", "2a", 0.6026, 0, 0.3195], ["O", "2a", 0.6191, 0, 0.7952], ["O", "4b", 0.3609, 0.2261, 0.8582], ["O", "4b", 0.3898, 0.2212, 0.348]], "relaxed_in": "r²SCAN+U (U = 1.7 eV on Mn)", "starting_structure": "a calculated one from the Alexandria database"}, "ground_state": {"method": "r²SCAN+U", "program": "dft", "energy_above_hull_meV_per_atom": 49, "band_gap_eV": 0.76, "magnetic_order": "antiferromagnetic"}, "notes_on_the_results": {"notes": ["With 2% less and more volume (steps of 0.02 in ln V), and the shape and atoms relaxed, in the same magnetic order, the pressure changes by +3.58 and −3.27 GPa, which is a bulk modulus of 171 GPa. Each 1% of volume changes a by 0.32%, b by 0.35% and c by 0.38%, and the angles too.", "The r²SCAN+U gap changes by +9 meV when squeezed and by −9 meV when stretched, so dE/d ln V is −0.45 eV and dE/dP is 2.6 meV per GPa.", "The least direct gap changes by −3 meV when squeezed and by +3 meV when stretched, so its dE/d ln V is 0.16 eV and its dE/dP is −0.9 meV per GPa.", "The integral of the spin density's size, which is 1.18 μB per atom, changes by −0.49% when squeezed and by +0.51% when stretched, so d ln m/d ln V is 0.25.", "A slope of under 1 eV in the volume is within the method's error, so even its sign is unsure.", "The remaining notes are on the crystal's structure and ground state.", "The crystal's relaxation began in space group R3m with 14 atoms in the primitive cell, and didn't keep that symmetry.", "The crystal lies 49 meV per atom above another structure of this formula, a measured one (COD 9012842) in space group I4_1/amd."]}, "run_times": {"this_property": ["r²SCAN+U relaxation in a fixed cell, 7 runs (28 atoms, 120 k-points, spin-polarised): from 51 s (3 steps) to 5.8 min (6 steps) on 16 vCPUs (Intel Xeon), summing to 19 min.", "r²SCAN+U single point with band energies, 3 runs (28 atoms, 120 k-points, bands at 41 k-points, spin-polarised): 26 to 46 s each on 16 vCPUs, summing to 1.9 min.", "Together these used 5.6 vCPU-hours."]}}